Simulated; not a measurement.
{"material": "amorphous C₄₈B₂₆N₂₆ at 3.254 g/cm³", "family": "covalent amorphous films", "design": {"base": "C", "second": "B", "second_percent": 26, "third": "N", "third_percent": 26, "fourth": null, "fourth_percent": 0, "packing": 91}, "nominal_atomic_percent": {"B": 26.0, "C": 48.0, "N": 26.0}, "method": "One cell of this glass, which learned potentials quenched from the melt and DFT then relaxed. One cell's values scatter about the glass's. Springs hindered gas molecules from forming while it was hot, and where there is Si they also hinder any O from bonding to C or H. The density is an input. So fast a quench leaves far more dangling bonds than a real film has, and the composition may really crystallise or unmix. VASP then calculated the cells in r²SCAN+rVV10 at one k-point, without spin. A cell counts as relaxed if no force is over 0.15 eV/Å. A learned potential proposes how the ions follow a strain or a field, and directions in which it slides are pinned. That can leave one cell's modulus a fifth too high. The moduli are Voigt's averages, an upper bound. Neighbours are counted within 0.4 Å of the sum of their covalent radii but not across four-membered rings, and their means are over the atoms other than hydrogen. The mean bond length averages each kind of bond's median, and leaves out bonds to hydrogen. The formation energy is from the elements' crystals and molecules, whose runs had their own cutoff and k-meshes, with no correction. The electrons' responses are plain r²SCAN's. The spectrum is of independent electrons on a finer mesh, with the empty bands raised by HSE06's shift. The index is at 633 nm, from ε∞ in a finite field, with that spectrum's dispersion. A defect's absorption can pull a cell's index below √ε∞.", "check_against_measurements": {"summary": "Against measurements on deposited films, at their measured densities, this method's mean error, and its root-mean-square error in a change, were: Young's modulus 15% high and 31% (9 cases, and 4 with no value); index 31% high and 76% (10 cases, and 7 with no value); dielectric constant κ 4% low and 23% (13 cases, and 1 with no value). Over amorphous materials of all sorts, they were 1% high and 2% for 50 bond lengths, and 1% high and 13% for 53 coordination numbers. The index did no better than predicting no change. No formation energy or thermal conductivity was compared.", "properties": {"Young's modulus": {"bar": "missed, with an error in a change of 31%, against a bar of 22% and 143% for predicting no change", "least_change_taken_as_resolved": "37%"}, "dielectric constant κ": {"bar": "missed, with an error in a change of 23%, against a bar of 15% and 40% for predicting no change", "least_change_taken_as_resolved": "27%"}, "mean bond length": {"bar": "missed, with an error in a change of 2.7% among films, against a bar of 2% and 22% for predicting no change", "least_change_taken_as_resolved": "4%"}, "mean coordination number": {"bar": "missed, with an error in a change of 13% (15% among films), against a bar of 10% and 69% for predicting no change", "least_change_taken_as_resolved": "17%"}}, "failed": {"refractive index": "an error in a change of 76%, against a bar of 3.5% and 18% for predicting no change"}}, "atoms_in_the_cell": {"B": 26, "C": 48, "N": 26}, "density_g_per_cm3": 3.254, "youngs_modulus_gpa": 676.974, "mean_coordination": 3.86, "mean_bond_length_angstrom": 1.544, "formation_energy_ev_per_atom": 0.003, "pressure_gpa": 15.574, "refractive_index": 2.624, "bulk_modulus_gpa": 356.017, "shear_modulus_gpa": 286.107, "electronic_dielectric_constant": 5.985, "hse06_gap_between_levels_at_gamma_ev": 2.04, "failures": ["It gave no ions' response. The learned potential, which proposes the ions' moves, kept sliding into other minima."], "structure_from_the_learned_potential": {"cubic_cell_side_angstrom": 8.543, "positions_angstrom": {"B": [[5.83, 4.031, 5.853], [2.293, 7.436, 2.797], [8.519, 3.692, 6.959], [0.739, 1.206, 6.64], [6.07, 6.435, 5.249], [8.337, 5.026, 0.646], [3.901, 7.127, 5.361], [3.723, 4.539, 8.251], [6.822, 1.66, 6.742], [6.293, 3.59, 8.46], [7.774, 1.538, 4.364], [1.564, 7.934, 5.242], [7.338, 7.657, 3.467], [0.19, 4.01, 2.961], [0.695, 0.363, 2.961], [2.303, 2.974, 6.93], [5.699, 6.059, 0.156], [5.293, 8.133, 7.257], [4.594, 2.212, 7.109], [3.186, 2.395, 0.502], [1.295, 4.034, 0.449], [5.181, 0.692, 4.998], [3.518, 0.451, 0.147], [3.243, 0.68, 6.482], [7.778, 7.845, 6.243], [1.555, 5.675, 0.493]], "C": [[8.458, 5.713, 4.713], [6.673, 2.768, 1.351], [6.345, 0.282, 1.321], [4.956, 4.433, 1.85], [2.872, 1.217, 3.768], [4.21, 3.51, 4.002], [2.772, 6.011, 3.409], [1.694, 3.673, 3.257], [4.568, 7.835, 2.835], [5.522, 2.947, 3.513], [6.473, 2.962, 4.666], [6.922, 5.702, 7.472], [2.264, 5.489, 4.823], [7.325, 0.183, 0.141], [4.558, 4.596, 4.965], [7.733, 6.356, 1.282], [0.107, 4.104, 5.277], [5.92, 1.513, 1.643], [3.557, 7.5, 0.445], [3.343, 2.37, 4.764], [0.986, 7.87, 0.714], [2.196, 2.223, 2.709], [8.35, 6.684, 2.58], [1.658, 4.049, 4.747], [6.125, 3.742, 2.401], [6.293, 6.351, 1.633], [8.313, 1.454, 0.119], [0.968, 1.538, 2.009], [5.883, 5.269, 2.635], [2.142, 7.038, 0.164], [3.819, 3.889, 2.574], [2.064, 6.223, 7.501], [5.275, 5.69, 4.05], [4.91, 1.771, 2.665], [7.977, 3.158, 4.261], [1.075, 0.866, 0.657], [8.165, 7.413, 0.208], [0.9, 6.293, 6.754], [4.154, 6.643, 3.77], [8.177, 2.431, 1.301], [2.255, 1.316, 0.011], [2.64, 4.692, 2.532], [4.412, 0.661, 3.532], [1.131, 6.325, 5.316], [3.517, 5.512, 5.704], [6.01, 7.688, 2.282], [3.538, 2.55, 1.984], [8.149, 6.748, 7.342]], "N": [[3.189, 5.452, 7.134], [8.207, 2.037, 7.212], [0.43, 0.119, 5.914], [8.526, 5.5, 3.326], [0.938, 7.589, 2.168], [2.869, 7.981, 5.923], [3.567, 3.115, 7.792], [2.336, 3.071, 5.475], [6.252, 5.378, 6.302], [6.544, 1.546, 5.234], [5.218, 7.774, 5.73], [7.525, 4.482, 7.985], [1.928, 0.077, 3.866], [2.1, 1.456, 7.11], [0.189, 3.749, 1.407], [5.085, 4.611, 0.398], [6.726, 0.189, 7.293], [7.935, 0.456, 3.54], [4.749, 7.086, 8.244], [7.407, 6.955, 4.919], [1.26, 3.677, 7.624], [2.534, 4.703, 0.949], [5.909, 2.847, 7.171], [4.412, 0.773, 7.641], [3.505, 7.839, 1.878], [4.157, 1.674, 5.718]]}}, "structure_relaxed_by_dft": {"cubic_cell_side_angstrom": 8.543, "positions_angstrom": {"B": [[5.819, 3.977, 5.886], [2.269, 7.467, 2.789], [0.036, 3.595, 6.938], [0.758, 1.189, 6.665], [6.082, 6.48, 5.229], [8.357, 5.035, 0.64], [3.933, 7.404, 5.219], [3.71, 4.496, 8.283], [6.828, 1.663, 6.732], [6.313, 3.626, 8.441], [7.766, 1.55, 4.327], [1.569, 7.954, 5.228], [7.334, 7.669, 3.453], [0.183, 4.008, 2.941], [0.693, 0.376, 2.955], [2.32, 2.938, 6.941], [5.374, 6.103, 0.46], [5.29, 8.154, 7.28], [4.603, 2.207, 7.15], [3.177, 2.412, 0.517], [1.313, 3.944, 0.459], [5.203, 0.749, 4.997], [3.525, 0.394, 0.309], [3.278, 0.681, 6.565], [7.778, 7.86, 6.208], [1.534, 5.635, 0.46]], "C": [[8.465, 5.718, 4.673], [6.659, 2.801, 1.33], [6.337, 0.298, 1.314], [4.947, 4.433, 1.897], [2.893, 1.237, 3.771], [4.214, 3.495, 4.009], [2.761, 6.026, 3.381], [1.681, 3.661, 3.23], [4.576, 7.875, 2.836], [5.528, 2.949, 3.527], [6.484, 2.991, 4.681], [7.251, 5.577, 7.179], [2.252, 5.485, 4.786], [7.313, 0.194, 0.137], [4.543, 4.543, 5.038], [7.698, 6.346, 1.246], [0.134, 4.069, 5.245], [5.927, 1.528, 1.641], [3.493, 7.438, 0.425], [3.345, 2.359, 4.776], [0.959, 7.873, 0.704], [2.21, 2.212, 2.705], [8.322, 6.69, 2.557], [1.64, 4.025, 4.716], [6.119, 3.764, 2.423], [6.246, 6.367, 1.674], [8.313, 1.472, 0.116], [0.959, 1.543, 2.016], [5.866, 5.266, 2.691], [2.1, 6.979, 0.205], [3.806, 3.884, 2.585], [2.052, 6.206, 7.471], [5.251, 5.705, 4.098], [4.926, 1.789, 2.672], [7.976, 3.148, 4.231], [1.065, 0.865, 0.657], [8.137, 7.41, 0.188], [0.941, 6.335, 6.722], [4.123, 6.668, 3.792], [8.155, 2.44, 1.297], [2.27, 1.302, 0.052], [2.632, 4.688, 2.514], [4.419, 0.687, 3.537], [1.135, 6.317, 5.291], [3.391, 5.218, 5.742], [6.01, 7.717, 2.312], [3.568, 2.54, 1.995], [8.169, 6.774, 7.292]], "N": [[3.224, 5.444, 7.052], [8.212, 2.033, 7.216], [0.445, 0.119, 5.926], [8.524, 5.501, 3.3], [0.917, 7.598, 2.149], [2.893, 7.998, 5.907], [3.588, 3.104, 7.809], [2.35, 3.065, 5.483], [6.339, 5.39, 6.303], [6.555, 1.565, 5.235], [5.234, 7.789, 5.734], [7.579, 4.491, 7.967], [1.929, 0.077, 3.866], [2.117, 1.42, 7.15], [0.177, 3.752, 1.386], [5.055, 4.648, 0.424], [6.721, 0.201, 7.295], [7.936, 0.458, 3.538], [4.721, 7.065, 8.223], [7.404, 6.982, 4.887], [1.294, 3.654, 7.616], [2.53, 4.656, 0.935], [5.911, 2.889, 7.163], [4.401, 0.768, 7.708], [3.506, 7.983, 1.823], [4.168, 1.669, 5.746]]}}, "run_times": ["melt and quenches on learned NEPs in LAMMPS, and an anneal on PET-MAD-S 1.6, 6 runs (100 atoms): 7,917 to 11,044 s each on 4 vCPUs (AMD EPYC).", "r²SCAN+rVV10 relaxation in VASP, 6 runs (100 atoms): 300 to 1,656 s each on 16 vCPUs (AMD EPYC, Intel Xeon).", "r²SCAN response to a field in VASP, 4 runs (100 atoms): 526 to 1,107 s each on 16 vCPUs (AMD EPYC).", "r²SCAN+rVV10 force constants in VASP, 2 runs (100 atoms): 697 to 781 s each on 16 vCPUs (AMD EPYC).", "r²SCAN+rVV10 elastic constants in VASP, 5 runs (100 atoms): 429 to 1,327 s each on 16 vCPUs (AMD EPYC, Intel Xeon).", "HSE06 levels in VASP, 4 runs (100 atoms): 40 to 257 s each on 16 vCPUs (AMD EPYC, Intel Xeon).", "r²SCAN optical spectrum in VASP, 4 runs (100 atoms): 152 to 422 s each on 16 vCPUs (AMD EPYC).", "r²SCAN+rVV10 force constants in VASP, with no result, 2 runs: 364 to 405 s each on 16 vCPUs (AMD EPYC).", "r²SCAN+rVV10 elastic constants in VASP, with no result: 393 s on 16 vCPUs (AMD EPYC)."]}